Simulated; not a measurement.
{"guest": "Sn", "face": "IrSi(011)", "about": "Sn in place of Ir, from the face inwards. That bears on whether it gathers at the face of a growing film of IrSi, or is buried in it. The face was cut from the crystal with a = 5.56, b = 3.29, c = 6.27 Å, with Si outermost.", "method": "Plane-wave PAW DFT in VASP 6.6.1, with its usual datasets at 450 eV. rev-vdW-DF2 made the structures, from the proposals of the learned potential PET-MAD. RPBE, BEEF-vdW and r²SCAN+rVV10 are single points on those, with all lengths scaled to each one's own lattice. The face is an ideal one, in a small cell with no other defect, and energies are electronic unless they say otherwise. The slab is Ir32Si32, 10.3 Å thick with its lowest 20 atoms held, in a cell of 0.79 nm² by 24.1 Å. Its k-mesh is 3×3 for structures and 4×4 shifted for energies, which are extrapolated from a Gaussian smearing of 0.2 eV, and have a dipole correction. The slab's runs have no spin, and each state was tested for a magnet from one start in rev-vdW-DF2. Against rev-vdW-DF2's, lengths are +0.6% in RPBE, +0.3% in BEEF-vdW, -0.5% in r²SCAN+rVV10. The guest is counted from solid α-Sn, and the atom that it replaces from solid Ir, which needn't be in equilibrium with this compound.", "search": "One Ir atom was replaced in each of 3 of its planes. At each site, PET-MAD relaxed 32 starts up to 1.5 Å off the site, and DFT the lowest one or two that stayed within 2.4 Å of it and left the other atoms on theirs. Any structure in which whole planes of the film had slid was set aside, even if lower, since these values are for the unfaulted film. The guest may be lower between the atoms, on top of the face, or where a neighbour has filled the site, none of which is sought here, and nor is any barrier.", "known_errors": ["Our check against measurements, mostly quoted ones, had only lone atoms in pure metals, with no halogen and only two on a lattice site. It added the interstitials' zero-point energies. For the deepest H's energy against the enthalpy of solution in the bulk, in 14 cases (H), rev-vdW-DF2 was off by a mean 0.11 eV (24% of their mean size), and by 21% in the changes between them, which met our mark. The first figure is 42% in RPBE, 52% in BEEF-vdW and 23% in r²SCAN+rVV10. For the face's state against the deepest, beside the enthalpy of segregation, in 15 cases (C, S, Si and H), rev-vdW-DF2 was off by a mean 0.29 eV (23% of their mean size), and by 56% in the changes between them, which missed our mark. The first figure is 25% in RPBE, 25% in BEEF-vdW and 30% in r²SCAN+rVV10. Those on a lattice site were off by 0.70 eV (50%) and 0.75 eV (79%), against measurements that we had marked beforehand as weak.", "In random samples, the differences between a case's states and tops moved by a mean 0.01 eV (1% of their mean size) and at most 0.10 eV, in 174 cases, with two more k-points each way in rev-vdW-DF2. Lone atoms' formation energies then moved by a mean 0.01 eV (1% of their mean size) and at most 0.14 eV, in 171 cases. The Bader charges' grid wasn't tested.", "Our DFT code, a second code with its own datasets, differed on the energies between states and tops by a mean 0.02 eV (1% of their mean size) and at most 0.14 eV, in 122 cases, and in r²SCAN+rVV10 by a mean 0.02 eV (1% of their mean size) and at most 0.15 eV, in 122 cases. It didn't repeat the formation energies.", "On lattice sites, a larger slab moved those differences in rev-vdW-DF2 by a mean 0.11 eV (13% of their mean size) and at most 0.53 eV, in 18 cases, and the formation energies by a mean 0.09 eV (5% of their mean size) and at most 0.59 eV, in 20 cases.", "Between the atoms, a larger slab moved those differences in rev-vdW-DF2 by a mean 0.08 eV (4% of their mean size) and at most 0.37 eV, in 9 cases, and the formation energies by a mean 0.05 eV (4% of their mean size) and at most 0.20 eV, in 9 cases.", "With three times the starts, on the same potential, 1 of 119 states and 1 of 15 tops were new or over 0.05 eV lower."], "sites": [{"site_under_the_outermost_atoms_Å": 0.6, "the_guest_lies": "beside or over the vacancy, rather than in it", "formation_energy_eV": {"rev-vdW-DF2": 0.12, "RPBE": 0.43, "BEEF-vdW": 0.43, "r²SCAN+rVV10": 0.38, "range": "0.31 eV, 91% of their mean size", "signs": "agree"}, "energy_over_that_at_3.5_Å_eV": {"rev-vdW-DF2": -1.9, "RPBE": -1.73, "BEEF-vdW": -1.85, "r²SCAN+rVV10": -1.72, "range": "0.18 eV, 10% of their mean size", "signs": "agree"}, "in_rev-vdW-DF2": {"move_off_the_site_Å": 1.6, "height_over_the_clean_face's_outermost_atoms_Å": 0.91, "nearest_neighbours_Å": {"Ir": [2.68, 3.22], "Si": [2.84, 2.92, 3.01]}, "bader_charge_e": 0.56, "largest_move_of_a_film_atom_Å": 0.34, "it_and_its_neighbours_Å": "Sn 0.00 0.00 0.91; Ir 1.80 1.23 -0.66; Si 0.61 -2.66 0.11; Si -2.53 -1.11 -0.03; Si -0.42 1.68 -1.55; Ir -2.58 1.19 -0.59"}}, {"site_under_the_outermost_atoms_Å": 0.8, "the_guest_lies": "beside or over the vacancy, rather than in it", "formation_energy_eV": {"rev-vdW-DF2": 0.22, "RPBE": 0.53, "BEEF-vdW": 0.5, "r²SCAN+rVV10": 0.43, "range": "0.31 eV, 74% of their mean size", "signs": "agree"}, "energy_over_that_at_3.5_Å_eV": {"rev-vdW-DF2": -1.8, "RPBE": -1.63, "BEEF-vdW": -1.77, "r²SCAN+rVV10": -1.66, "range": "0.17 eV, 10% of their mean size", "signs": "agree"}, "in_rev-vdW-DF2": {"move_off_the_site_Å": 1.81, "height_over_the_clean_face's_outermost_atoms_Å": 0.86, "nearest_neighbours_Å": {"Ir": [2.71, 3.06], "Si": [2.88, 2.9, 3.03]}, "bader_charge_e": 0.55, "largest_move_of_a_film_atom_Å": 0.29, "it_and_its_neighbours_Å": "Sn 0.00 0.00 0.86; Ir 0.70 2.15 -0.64; Si -0.46 -2.72 0.03; Si -2.83 0.17 0.26; Si 1.74 0.13 -1.61; Ir 1.78 -2.06 -0.53"}}, {"site_under_the_outermost_atoms_Å": 3.5, "the_guest_lies": "in the site", "formation_energy_eV": {"rev-vdW-DF2": 2.02, "RPBE": 2.15, "BEEF-vdW": 2.28, "r²SCAN+rVV10": 2.1, "range": "0.26 eV, 12% of their mean size", "signs": "agree"}, "in_rev-vdW-DF2": {"move_off_the_site_Å": 0.24, "height_over_the_clean_face's_outermost_atoms_Å": -3.29, "nearest_neighbours_Å": {"Si": [2.63, 2.7, 2.72, 2.78, 2.81, 2.9], "Ir": [2.7, 2.75, 2.79, 2.82]}, "bader_charge_e": 0.65, "largest_move_of_a_film_atom_Å": 0.55, "it_and_its_neighbours_Å": "Sn 0.00 0.00 -3.29; Si 0.12 2.48 -2.42; Si -2.33 -0.57 -4.53; Ir -1.09 -2.46 -3.55; Si 1.10 0.61 -5.70; Ir -0.81 0.76 -0.78; Si -0.83 -1.65 -1.21; Ir -2.18 1.74 -3.49; Si 2.59 -0.56 -2.36; Ir 2.20 1.75 -3.55; Si 1.21 -2.32 -4.55"}}], "doubts": ["Some of these results are doubtful; see the notes after them."], "notes_on_the_results": {"doubts": ["The state at 0.6 Å isn't the lowest that was found. A structure with the guest over 2.4 Å from the site lies 0.04 eV lower, in rev-vdW-DF2 on the structures' mesh, and such structures weren't sought for themselves.", "The state at 3.5 Å has a whole plane of the film shifted sideways by 0.4 Å, so its energy may depend on the slab's size.", "The state at 3.5 Å isn't the lowest that was found. A structure with one of the film's atoms moved by over 1.5 Å lies 0.24 eV lower, in rev-vdW-DF2 on the structures' mesh, and such structures weren't sought for themselves."]}, "run_times": ["rev-vdW-DF2 single points on a crystal at several volumes in VASP, 3 runs (1 to 8 atoms): 359 to 931 s each on 16 vCPUs (AMD EPYC).", "RPBE single points on a crystal at several volumes in VASP, 3 runs (1 to 8 atoms): 35 to 225 s each on 16 vCPUs (AMD EPYC, Intel Xeon).", "BEEF-vdW single points on a crystal at several volumes in VASP, 3 runs (1 to 8 atoms): 226 to 875 s each on 16 vCPUs (AMD EPYC, Intel Xeon).", "r²SCAN+rVV10 single points on a crystal at several volumes in VASP, 3 runs (1 to 8 atoms): 80 to 589 s each on 16 vCPUs (AMD EPYC).", "a search with the learned potential PET-MAD, 4 runs (64 atoms): 72 to 107 s each on 16 vCPUs (AMD EPYC).", "rev-vdW-DF2 relaxation of a slab in VASP, with the learned potential PET-MAD choosing the steps, 8 runs (64 atoms): 658 to 1,583 s each on 16 vCPUs (AMD EPYC).", "rev-vdW-DF2 single point on a slab in VASP, with Bader's charges by critic2, 4 runs (64 atoms): 637 to 675 s each on 16 vCPUs (AMD EPYC).", "RPBE, BEEF-vdW and r²SCAN+rVV10 single points on a slab in VASP, 4 runs (64 atoms): 1,602 to 2,764 s each on 16 vCPUs (AMD EPYC).", "rev-vdW-DF2 test for spin in VASP, 4 runs (64 atoms): 1,141 to 1,734 s each on 16 vCPUs (AMD EPYC)."]}